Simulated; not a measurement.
{"formula": "LiBaNpSe3", "space_group": "Cmcm", "property": "effective masses", "method": {"name": "r²SCAN+rVV10 without spin–orbit coupling or phonons, as the bare bands' conductivity masses, averaged over each edge's carriers at 300 K", "program": "The DFT code and BoltzTraP2 26.3.1", "known_error": "We have no test on magnets or on f bands, whose masses depend strongly on the functional."}, "notes": ["A carrier's mass is the harmonic mean over directions.", "The distance to the next band is the least at one k-point, among the states within 0.1 eV of the edge.", "A density-of-states mass is that of one band with both spins which would hold as many carriers.", "The moments are held in their order, which a real crystal may have lost at 300 K. Another order, even of nearly the same energy, can halve or double a heavy mass.", "In reality an actinide's 5f bands are much changed by spin–orbit coupling and by correlation, which are left out, so the figures for any edge that is made of them are only a rough guide.", "Coordinates of k are in the reciprocal axes of the conventional cell.", "The remaining notes are on the crystal's structure and ground state.", "A partly filled 5f shell has several states in r²SCAN, and a calculation can end in one that is up to 0.1 eV per atom above the lowest, with another gap and another ranking of the magnetic orders.", "The ground state's moments on neptunium are the spins alone, without the orbital moments that spin–orbit coupling brings. The real moments on neptunium, and their order, may be quite different, or they may vanish.", "r²SCAN puts the filled 5f levels of neptunium too high and the empty ones too low, so the real gap may be much wider than r²SCAN's.", "With spin–orbit coupling a gap in r²SCAN+rVV10 is usually too narrow, so it needn't be nearer the real one than the gap without.", "r²SCAN+rVV10 can choose the wrong magnetic order, or give one to a crystal that really has none."], "caution": "Some of these results are doubtful; see the notes after them.", "values": {"electron_mass_mₑ": 0.44, "electron_masses_by_direction_mₑ": {"along a": 0.3, "along c": 0.57, "along b": 0.58}, "electron_density_of_states_mass_mₑ": 0.28, "effective_density_of_conduction_states_at_300_K_per_cm3": 3.7e+18, "conduction_bottom_at": "zone-boundary point k = (0, 1, 0)", "distance_to_the_next_conduction_band_of_its_spin_eV": 0.63, "distance_to_the_conduction_bottom_of_the_other_spin_eV": 0.35, "hole_mass_mₑ": 2.3, "hole_masses_by_direction_mₑ": {"along a": 1.3, "along c": 3.5, "along b": 3.8}, "hole_density_of_states_mass_mₑ": 1.6, "effective_density_of_valence_states_at_300_K_per_cm3": 5e+19, "valence_top_at": "Γ", "distance_to_the_next_valence_band_of_its_spin_eV": 0.0, "distance_to_the_valence_top_of_the_other_spin_eV": 1.54}, "structure": {"cell": {"a": 4.315, "b": 13.913, "c": 10.956}, "sites": [["Li", "4c", 0, 0.4716, 0.25], ["Ba", "4c", 0, 0.747, 0.25], ["Np", "4a", 0, 0, 0], ["Se", "4c", 0, 0.0709, 0.25], ["Se", "8f", 0, 0.3642, 0.0648]], "relaxed_in": "r²SCAN+rVV10", "starting_structure": "a calculated one from the Open Quantum Materials Database"}, "ground_state": {"method": "r²SCAN+rVV10", "program": "dft", "energy_above_hull_meV_per_atom": 0, "magnetic_order": "ferromagnetic", "kind_of_order_is_decided_in_this_method": false}, "notes_on_the_results": {"notes": ["Spin–orbit coupling, which is left out, takes much of r²SCAN+rVV10's gap, so the real masses may be far from these, and even several times lighter.", "The gap of these bands, 0.48 eV, is well under HSE06's, 1.30, so their edges may be other states than the real ones, or have other shapes.", "The remaining notes are on the crystal's structure and ground state.", "The magnetic order is undecided, since the lowest states are too close to rank with confidence.", "The gap depends on the order: in r²SCAN+rVV10 and on the same k-points, another state, with opposed spins and no net moment, has a gap that is 0.18 eV wider."]}, "run_times": {"this_property": ["r²SCAN+rVV10 single point with band energies, 6 runs (12 atoms, 144 k-points, spin-polarised): from 51 s (bands at 42 k-points) to 3.3 min (bands at 320 k-points) on 16 vCPUs (Intel Xeon), summing to 11 min.", "BoltzTraP2, band interpolation and Boltzmann transport (12 atoms, 11 bands, 452 irreducible k-points): 13 s on 4 vCPUs (Intel Xeon).", "Together these used 3.1 vCPU-hours."]}}